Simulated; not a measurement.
{"material": "amorphous SiO₂/largely crystalline HfO₂ with an oxide layer of 75% Eu and 25% U", "family": "dipole layers between amorphous silica and largely crystalline hafnia", "design": {"dopant": "Eu", "codopant": "U", "share": 25}, "added_cations_1e14_per_cm2": {"Eu": 5.44, "U": 1.81}, "method": "Learned potentials made this structure. NEP89 quenched the two films, and PET-MAD relaxed them, and then, with every mass set to 25 u, melted the middle of the stack at 5000 K, held it at 3200 K for 4.5 ps, cooled it to 1400 K in 9 ps and then to 100 K, and relaxed it. r²SCAN in VASP at 420 eV (PAW, Γ point, dipole correction) then relaxed it for up to 12 steps, towards 0.12 eV/Å. Atoms tagged 0 stayed where the potentials put them, and those tagged 2 moved as one body. A threshold shift is the vacuum step of a blank, which is the same stack with a layer of HfO₂, less this stack's. The learned potential is poor for open 4f shells, so it melted Y in place of Eu, and only the DFT relaxation tells the two apart. There Eu is trivalent, with its 4f electrons held in the core, so their levels are left out of the gap. Our DFT code has no PAW file of Eu, Gd or Yb with 4f in the core, so VASP calculated these cells. The undoped ones are our DFT code's.", "check_against_measurements": "This method missed its check: for six elements, differences between mean shifts were 0.32 V off, where 0.25 was allowed and predicting no change gives 0.44. That supports a large change's direction, and not its size. The other quantities are unchecked. No measured shift was compared for Eu. No measured shift was compared for U.", "limits": "There is no silicon channel, gate metal or fixed charge, and the layer was put at the interface by hand. The potentials have no explicit long-range electrostatics. PET-MAD's energies favour large dipoles more than r²SCAN's do, so it probably exaggerates differences between layers. The slab's free faces can set its gap. The melt's height is fixed by an assumed volume for each oxide, which the added thickness mostly repeats.", "note": "This is one small glass. Its step scatters from glass to glass by 0.6 to 1.2 V, depending on the layer, so only the mean of many is a prediction. A state's shares are of its weight inside VASP's PAW spheres, and another division would give other shares.", "zero_of_the_shifts": "The blank only adds HfO₂ to HfO₂, which should shift nothing, yet its vacuum step lies 0.26 ± 0.05 V from that of the stack with no layer, for an unknown cause. So the zero of these shifts is unsure by about that much, and those from the blank were mostly more negative than the measured ones.", "threshold_shift_of_all_cells_V": {"mean": -0.337, "standard_error": 0.071, "cells": 123, "mean_from_the_stack_with_no_layer": -0.099}, "r2SCAN": {"vacuum_step_hafnia_less_silica_eV": -0.913, "slab_gap_eV": 1.072, "highest_filled_state_shares": {"O": 0.95, "Si": 0.0, "Hf": 0.05, "Eu": 0.0, "U": 0.0}, "lowest_empty_state_shares": {"O": 0.02, "Si": 0.0, "Hf": 0.0, "Eu": 0.0, "U": 0.98}, "threshold_shift_V": 0.165, "largest_force_left_eV_per_angstrom": 0.183, "dopants": {"Eu": {"effective_coordination_number": 5.79, "oxygen_bond_angstrom": 2.351, "share_of_its_oxygens_on_Si": 0.41, "share_of_its_oxygens_on_Hf": 0.62}, "U": {"effective_coordination_number": 4.61, "oxygen_bond_angstrom": 2.02, "share_of_its_oxygens_on_Si": 0.1, "share_of_its_oxygens_on_Hf": 0.7}}, "Si_O_Si_bridges": 42, "oxygens_on_one_Si": 12, "O_O_bonds": 0}, "structure_from_the_learned_potentials": {"cell_angstrom": [10.5, 10.5, 29.0], "elements": "O Si Si O Si Si O O O O O O O O Si Si O Si O O Si O Si O O O O O O O O O Si Si Si Si O Si O O O O O O O O O Si Si Si O O Si O Si Si Si O O Si O Si O O O O O O O O Si O O O O Hf O Hf Hf O O Hf O O Hf O O O O O O O O O Hf O O O O Hf Hf O Hf Hf Hf O O Hf O Hf O O Hf Hf Hf O Hf O Hf Hf O Hf O O O O O O O O O O O O Hf O O Hf O O Hf Hf O O O O O O Eu O U O O Eu Eu O O O U O O Eu O O O Eu Eu", "tags": "00111101010010011110101010000111100000111001111110000100010111100000100121211221211121122222111212121221122221222221121211111112212111122221121211111111111111111111111", "positions_angstrom": [[3.792, 8.636, 7.544], [7.759, 6.128, 5.811], [9.732, 1.229, 9.374], [7.234, 7.604, 12.258], [10.411, 8.818, 8.805], [2.344, 8.992, 10.693], [2.529, 9.743, 5.615], [4.027, 5.162, 9.747], [0.84, 8.974, 7.418], [9.606, 7.395, 8.844], [9.82, 1.981, 7.947], [0.315, 0.647, 5.927], [0.865, 8.819, 10.094], [5.934, 2.507, 5.521], [5.158, 8.145, 8.285], [6.262, 0.421, 11.844], [2.16, 4.404, 14.348], [3.176, 1.049, 8.988], [5.431, 1.403, 12.896], [5.305, 6.587, 7.903], [1.592, 2.242, 11.063], [7.894, 6.068, 7.422], [3.677, 6.22, 10.915], [7.062, 10.428, 5.475], [6.506, 3.194, 9.568], [6.581, 5.103, 5.363], [7.075, 1.338, 7.673], [5.059, 8.904, 5.238], [7.426, 7.683, 5.402], [5.652, 8.325, 9.829], [5.469, 9.447, 12.129], [6.141, 0.774, 10.28], [7.93, 3.604, 10.306], [0.003, 4.905, 5.95], [1.467, 10.311, 6.7], [2.9, 5.617, 5.744], [6.392, 8.9, 7.543], [5.436, 4.038, 5.828], [2.82, 5.56, 12.109], [5.075, 6.647, 11.67], [8.704, 2.165, 10.23], [0.161, 3.307, 5.797], [8.515, 2.015, 5.624], [7.873, 4.197, 11.833], [0.218, 6.421, 12.928], [0.548, 1.232, 10.311], [2.78, 2.339, 9.912], [5.882, 1.808, 14.449], [6.088, 1.712, 8.933], [7.073, 1.446, 6.054], [10.377, 5.223, 7.549], [4.625, 1.343, 8.252], [3.629, 8.592, 5.908], [8.72, 4.831, 9.549], [6.535, 8.962, 5.904], [9.963, 1.967, 6.327], [4.356, 5.309, 8.168], [2.175, 1.692, 12.427], [9.2, 5.596, 5.229], [3.074, 5.598, 13.721], [3.164, 10.2, 9.926], [5.933, 8.03, 11.394], [9.446, 10.143, 9.009], [1.372, 5.433, 5.276], [4.016, 4.548, 5.157], [2.956, 5.472, 7.37], [5.168, 4.098, 7.444], [2.117, 0.875, 7.773], [8.751, 5.208, 14.37], [3.246, 7.139, 5.336], [9.157, 5.873, 8.402], [7.703, 0.189, 12.466], [4.256, 7.332, 23.843], [0.934, 1.438, 18.68], [0.759, 10.146, 23.798], [2.341, 2.931, 19.146], [1.515, 3.788, 17.281], [0.758, 3.526, 22.308], [4.259, 8.778, 22.321], [9.642, 1.277, 16.173], [6.01, 4.941, 21.826], [2.522, 8.909, 19.09], [3.737, 2.478, 17.691], [4.203, 9.531, 15.173], [4.258, 3.525, 22.31], [7.806, 5.195, 16.834], [0.174, 9.291, 17.586], [6.01, 10.191, 21.836], [0.758, 4.891, 23.783], [7.756, 10.145, 23.798], [7.76, 4.892, 23.783], [2.508, 4.94, 21.827], [7.824, 3.11, 20.205], [2.321, 9.147, 12.281], [9.365, 9.025, 19.212], [7.756, 2.088, 23.839], [5.263, 8.752, 17.351], [7.756, 7.332, 23.842], [4.432, 1.93, 15.223], [6.007, 6.188, 23.413], [4.744, 0.186, 16.764], [4.256, 2.086, 23.841], [0.758, 8.779, 22.323], [9.682, 2.183, 19.611], [3.002, 3.38, 15.993], [2.509, 2.411, 22.026], [9.508, 7.665, 22.032], [7.758, 8.779, 22.322], [9.507, 10.191, 21.842], [4.685, 4.8, 18.514], [6.007, 7.664, 22.03], [2.507, 10.192, 21.839], [9.507, 6.186, 23.413], [9.506, 0.944, 23.422], [2.508, 6.187, 23.413], [4.119, 5.105, 16.666], [8.022, 4.888, 18.781], [0.758, 2.088, 23.838], [6.07, 8.274, 19.104], [6.007, 0.94, 23.42], [8.918, 0.423, 19.177], [6.026, 2.083, 19.725], [2.586, 6.988, 14.464], [4.292, 8.649, 20.03], [0.663, 3.466, 20.187], [1.932, 1.631, 15.49], [6.078, 6.248, 18.93], [9.507, 2.412, 22.028], [4.262, 10.144, 23.795], [2.868, 10.29, 17.637], [4.259, 4.891, 23.784], [6.686, 7.255, 15.119], [6.245, 3.528, 18.355], [0.747, 8.714, 20.063], [0.616, 7.741, 14.525], [9.509, 4.94, 21.826], [6.006, 2.412, 22.027], [7.757, 3.527, 22.309], [2.508, 7.666, 22.031], [2.551, 7.411, 17.912], [8.464, 7.026, 16.242], [2.508, 0.942, 23.421], [8.01, 8.275, 17.717], [0.758, 7.332, 23.842], [2.812, 4.912, 19.152], [9.177, 3.372, 18.071], [9.946, 2.932, 13.94], [3.059, 7.553, 10.276], [8.602, 3.277, 15.783], [1.228, 9.596, 14.929], [0.822, 0.427, 16.66], [9.168, 8.323, 14.734], [6.505, 0.541, 15.306], [4.461, 7.369, 15.784], [6.738, 5.499, 13.346], [6.768, 3.149, 14.547], [0.078, 6.65, 16.116], [7.664, 8.66, 20.217], [10.257, 4.516, 13.012], [0.776, 3.654, 11.399], [4.313, 3.064, 20.118], [2.868, 0.164, 13.706], [5.77, 0.527, 18.577], [4.644, 5.528, 14.088], [9.468, 6.226, 18.816], [1.022, 5.824, 18.058], [7.364, 9.22, 13.993]]}, "structure_after_r2SCAN": {"cell_angstrom": [10.5, 10.5, 29.0], "elements": "O Si Si O Si Si O O O O O O O O Si Si O Si O O Si O Si O O O O O O O O O Si Si Si Si O Si O O O O O O O O O Si Si Si O O Si O Si Si Si O O Si O Si O O O O O O O O Si O O O O Hf O Hf Hf O O Hf O O Hf O O O O O O O O O Hf O O O O Hf Hf O Hf Hf Hf O O Hf O Hf O O Hf Hf Hf O Hf O Hf Hf O Hf O O O O O O O O O O O O Hf O O Hf O O Hf Hf O O O O O O Eu O U O O Eu Eu O O O U O O Eu O O O Eu Eu", "tags": "00111101010010011110101010000111100000111001111110000100010111100000100121211221211121122222111212121221122221222221121211111112212111122221121211111111111111111111111", "positions_angstrom": [[3.792, 8.636, 7.544], [7.759, 6.128, 5.811], [9.706, 1.159, 9.326], [7.077, 7.489, 12.258], [10.378, 8.8, 8.767], [2.353, 8.872, 10.526], [2.529, 9.743, 5.615], [4.056, 5.072, 9.733], [0.84, 8.974, 7.418], [9.595, 7.377, 8.852], [9.82, 1.981, 7.947], [0.315, 0.647, 5.927], [0.828, 8.832, 10.051], [5.934, 2.507, 5.521], [5.158, 8.145, 8.285], [6.245, 0.281, 11.786], [1.87, 4.151, 14.096], [3.184, 1.016, 8.973], [5.351, 1.304, 12.719], [5.305, 6.587, 7.903], [1.546, 2.105, 11.027], [7.894, 6.068, 7.422], [3.54, 6.159, 10.806], [7.062, 10.428, 5.475], [6.495, 3.136, 9.584], [6.581, 5.103, 5.363], [7.075, 1.338, 7.673], [5.059, 8.904, 5.238], [7.426, 7.683, 5.402], [5.631, 8.269, 9.826], [5.343, 9.382, 12.069], [6.209, 0.656, 10.222], [7.951, 3.532, 10.246], [0.003, 4.905, 5.95], [1.467, 10.311, 6.7], [2.9, 5.617, 5.744], [6.392, 8.9, 7.543], [5.436, 4.038, 5.828], [2.572, 5.483, 11.894], [4.846, 6.649, 11.672], [8.691, 2.079, 10.199], [0.161, 3.307, 5.797], [8.515, 2.015, 5.624], [7.947, 4.067, 11.791], [0.028, 6.147, 12.819], [0.532, 1.105, 10.237], [2.764, 2.271, 9.927], [5.626, 1.753, 14.275], [6.093, 1.662, 8.932], [7.073, 1.446, 6.054], [10.377, 5.223, 7.549], [4.625, 1.343, 8.252], [3.629, 8.592, 5.908], [8.701, 4.786, 9.508], [6.535, 8.962, 5.904], [9.963, 1.967, 6.327], [4.356, 5.309, 8.168], [2.113, 1.51, 12.373], [9.2, 5.596, 5.229], [2.816, 5.357, 13.499], [3.183, 10.129, 9.857], [5.803, 7.95, 11.391], [9.379, 10.098, 8.93], [1.372, 5.433, 5.276], [4.016, 4.548, 5.157], [2.956, 5.472, 7.37], [5.168, 4.098, 7.444], [2.117, 0.875, 7.773], [8.675, 4.872, 14.306], [3.246, 7.139, 5.336], [9.157, 5.873, 8.402], [7.613, -0.015, 12.534], [4.173, 6.669, 23.507], [0.898, 0.966, 18.408], [0.675, 9.483, 23.462], [2.241, 2.52, 18.886], [1.347, 3.419, 17.094], [0.675, 2.863, 21.972], [4.175, 8.115, 21.985], [9.443, 0.65, 15.921], [5.927, 4.278, 21.49], [2.476, 8.469, 18.818], [3.644, 2.211, 17.384], [4.506, 9.255, 14.894], [4.174, 2.862, 21.974], [7.647, 4.683, 16.619], [0.125, 8.742, 17.286], [5.927, 9.528, 21.5], [0.674, 4.229, 23.447], [7.672, 9.483, 23.462], [7.677, 4.23, 23.447], [2.425, 4.277, 21.491], [7.754, 2.544, 19.903], [2.42, 8.849, 12.11], [9.28, 8.443, 18.914], [7.672, 1.425, 23.503], [5.152, 8.439, 17.179], [7.672, 6.67, 23.506], [4.126, 1.674, 14.908], [5.924, 5.525, 23.077], [4.68, -0.142, 16.598], [4.172, 1.423, 23.505], [0.675, 8.117, 21.987], [9.599, 1.644, 19.313], [2.727, 3.058, 15.711], [2.425, 1.748, 21.69], [9.425, 7.002, 21.696], [7.674, 8.116, 21.986], [9.423, 9.529, 21.506], [4.566, 4.27, 18.137], [5.924, 7.002, 21.694], [2.424, 9.529, 21.503], [9.424, 5.524, 23.077], [9.423, 0.282, 23.086], [2.424, 5.525, 23.077], [3.904, 4.684, 16.358], [7.898, 4.357, 18.52], [0.674, 1.425, 23.502], [5.996, 7.748, 18.832], [5.924, 0.278, 23.084], [8.954, -0.138, 18.848], [5.944, 1.634, 19.471], [2.384, 6.712, 14.323], [4.205, 8.124, 19.752], [0.548, 2.952, 19.885], [1.689, 1.273, 15.349], [5.919, 5.762, 18.568], [9.423, 1.75, 21.692], [4.178, 9.481, 23.459], [2.8, 9.894, 17.357], [4.175, 4.229, 23.448], [6.555, 6.793, 15.037], [6.186, 3.058, 18.091], [0.7, 8.008, 19.691], [0.409, 7.412, 14.402], [9.425, 4.277, 21.49], [5.922, 1.75, 21.691], [7.673, 2.864, 21.973], [2.425, 7.003, 21.695], [2.599, 7.027, 17.57], [8.374, 6.508, 16.1], [2.424, 0.28, 23.085], [7.854, 7.892, 17.439], [0.674, 6.669, 23.506], [2.772, 4.479, 18.898], [9.08, 2.876, 17.814], [9.772, 2.566, 13.787], [2.988, 7.436, 9.992], [8.29, 2.642, 15.587], [1.193, 9.23, 14.737], [0.687, -0.047, 16.451], [8.994, 7.946, 14.669], [6.428, 0.7, 15.284], [4.274, 6.98, 15.662], [6.535, 5.293, 13.257], [6.433, 3.134, 14.331], [-0.018, 6.227, 15.927], [7.602, 8.082, 19.921], [10.07, 4.233, 12.95], [0.664, 3.474, 11.361], [4.199, 2.527, 19.82], [2.883, -0.115, 13.541], [5.718, 0.138, 18.31], [4.375, 5.188, 13.844], [9.215, 5.866, 18.424], [0.938, 5.499, 17.914], [7.118, 9.018, 14.121]]}, "run_times": ["melt and quench of 2 cells with the learned potential PET-MAD, 64 runs (167 atoms): 3,577 to 6,317 s each on 4 vCPUs (AMD EPYC, Intel Xeon).", "r²SCAN relaxation in VASP, 128 runs (167 atoms): 1,064 to 16,756 s each on 16 vCPUs (AMD EPYC, Intel Xeon).", "HSE06 single point in VASP, 4 runs (167 atoms): 1,799 to 2,546 s each on 16 vCPUs (AMD EPYC)."]}